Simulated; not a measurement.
{"series": "Loss of a proton from Bi(III) with 1 × 1-hydroxyethane-1,1-diphosphonate, at a net charge of q", "what_changes": "the net charge q, by protons", "about": "These values are gathered from the members' own records, and the series may have further members that aren't given here. A pair of members is compared in the methods that have both. The methods disagree on it if two put it in opposite orders, each by more than any stated margin, and it's otherwise too close to tell if one is within that margin. Signs are counted likewise. A percentage is null where the mean size is within the margin. Agreement between methods doesn't show that they're right.", "quantities": [{"quantity": "pKa, with 12 outer waters", "methods_and_checks": ["Single points in def2-TZVPD and SMD water, with any CCSD(T) in a local approximation (DLPNO) and near its basis limit, on B3LYP-D4's structures and vibrations of the lowest forms that a learned potential proposed, at 25 °C. Any CCSD(T) has ωB97M-V's outer waters. All methods share their arrangements, which scatter by about 6 kJ/mol a solute, so small differences between members may be chance. Against 183 pKa values of complexes and oxoacids that were measured, or follow from measured constants, ωB97M-V's values with 12 outer waters were 1.6 powers of ten off on average (26% of their mean size), with a mean error of −0.3. The other methods' average misses were: PBE0-D3(BJ) 2.2, r²SCAN-D4 2.6, CCSD(T) 2.1 (on 81). Between like-charged cases that differ only in the ion or the ligand, the 1548 changes were off by 55% of their measured mean size, and 90% of the 1221 of a power of ten or more had the right sign. Within one oxidation state, the 563 changes were off by 80% of their measured mean size, and 85% of the 362 of a power of ten or more had the right sign. The check of ωB97M-V, whose marks were 2 powers of ten, 50% and 85%, was missed. "], "members": [{"member": "q = +2", "note": "[Bi(C₂H₇O₇P₂)(H₂O)₇]²⁺ ⇌ [Bi(C₂H₆O₇P₂)(H₂O)₆]⁺ + H₂O + H⁺.", "ωB97M-V": -3.3, "PBE0-D3(BJ)": -4.0, "r²SCAN-D4": -4.0}, {"member": "q = +1", "note": "[Bi(C₂H₆O₇P₂)(H₂O)₆]⁺ ⇌ [Bi(C₂H₅O₇P₂)(H₂O)₄] + 2 H₂O + H⁺.", "ωB97M-V": 2.3, "PBE0-D3(BJ)": -1.8, "r²SCAN-D4": -0.4}, {"member": "q = 0", "note": "[Bi(C₂H₅O₇P₂)(H₂O)₄] + H₂O ⇌ [Bi(C₂H₅O₇P₂)(OH)(H₂O)₄]⁻ + H⁺.", "ωB97M-V": 4.6, "PBE0-D3(BJ)": 6.0, "r²SCAN-D4": 4.5}], "agreement": {"margin": 0.5, "all methods": {"on_each_member's_sign": {"agree": 2, "disagree": 1}, "on_each_pair's_order": {"agree": 3, "disagree": 0}}, "PBE0-D3(BJ) against ωB97M-V": {"on_each_member's_sign": {"agree": 2, "disagree": 1}, "on_each_pair's_order": {"agree": 3, "disagree": 0}, "mean_difference": -1.13, "mean_absolute_difference_as_percent_of_the_mean_size": 60.8, "mean_absolute_difference_in_changes_between_members_as_percent_of_their_mean_size": 69.6}, "r²SCAN-D4 against ωB97M-V": {"on_each_member's_sign": {"agree": 2, "disagree": 0, "too_close_to_tell": 1}, "on_each_pair's_order": {"agree": 3, "disagree": 0}, "mean_difference": -1.17, "mean_absolute_difference_as_percent_of_the_mean_size": 34.3, "mean_absolute_difference_in_changes_between_members_as_percent_of_their_mean_size": 32.9}}}, {"quantity": "pKa, with no outer waters", "methods_and_checks": ["Single points in def2-TZVPD and SMD water, with any CCSD(T) in a local approximation (DLPNO) and near its basis limit, on B3LYP-D4's structures and vibrations of the lowest forms that a learned potential proposed, at 25 °C. Each species' form was chosen by ωB97M-V, allowing for outer waters, and so needn't be its lowest without them, or in another method. Against 184 pKa values of complexes and oxoacids that were measured, or follow from measured constants, ωB97M-V's values with no outer waters were 3.7 powers of ten off on average (61% of their mean size), with a mean error of −1.6. The other methods' average misses were: PBE0-D3(BJ) 3.7, r²SCAN-D4 3.6, LC-ωPBE-D3(BJ) 3.8, CCSD(T) 4.3 (on 98). Between like-charged cases that differ only in the ion or the ligand, the 1583 changes were off by 91% of their measured mean size, and 87% of the 1256 of a power of ten or more had the right sign. Within one oxidation state, the 564 changes were off by 118% of their measured mean size, and 85% of the 363 of a power of ten or more had the right sign. The check of ωB97M-V, whose marks were 2 powers of ten, 50% and 85%, was missed. "], "members": [{"member": "q = +2", "note": "[Bi(C₂H₇O₇P₂)(H₂O)₇]²⁺ ⇌ [Bi(C₂H₆O₇P₂)(H₂O)₆]⁺ + H₂O + H⁺.", "ωB97M-V": -6.4, "PBE0-D3(BJ)": -2.4, "r²SCAN-D4": -3.5, "LC-ωPBE-D3(BJ)": -4.1}, {"member": "q = +1", "note": "[Bi(C₂H₆O₇P₂)(H₂O)₆]⁺ ⇌ [Bi(C₂H₅O₇P₂)(H₂O)₄] + 2 H₂O + H⁺.", "ωB97M-V": -2.1, "PBE0-D3(BJ)": 0.4, "r²SCAN-D4": 0.0, "LC-ωPBE-D3(BJ)": -0.2}, {"member": "q = 0", "note": "[Bi(C₂H₅O₇P₂)(H₂O)₄] + H₂O ⇌ [Bi(C₂H₅O₇P₂)(OH)(H₂O)₄]⁻ + H⁺.", "ωB97M-V": 3.9, "PBE0-D3(BJ)": 6.4, "r²SCAN-D4": 4.9, "LC-ωPBE-D3(BJ)": 6.6}], "agreement": {"margin": 0.5, "all methods": {"on_each_member's_sign": {"agree": 2, "disagree": 0, "too_close_to_tell": 1}, "on_each_pair's_order": {"agree": 3, "disagree": 0}}, "PBE0-D3(BJ) against ωB97M-V": {"on_each_member's_sign": {"agree": 2, "disagree": 0, "too_close_to_tell": 1}, "on_each_pair's_order": {"agree": 3, "disagree": 0}, "mean_difference": 3.0, "mean_absolute_difference_as_percent_of_the_mean_size": 72.6, "mean_absolute_difference_in_changes_between_members_as_percent_of_their_mean_size": 14.6}, "r²SCAN-D4 against ωB97M-V": {"on_each_member's_sign": {"agree": 2, "disagree": 0, "too_close_to_tell": 1}, "on_each_pair's_order": {"agree": 3, "disagree": 0}, "mean_difference": 2.0, "mean_absolute_difference_as_percent_of_the_mean_size": 48.4, "mean_absolute_difference_in_changes_between_members_as_percent_of_their_mean_size": 18.4}, "LC-ωPBE-D3(BJ) against ωB97M-V": {"on_each_member's_sign": {"agree": 2, "disagree": 0, "too_close_to_tell": 1}, "on_each_pair's_order": {"agree": 3, "disagree": 0}, "mean_difference": 2.3, "mean_absolute_difference_as_percent_of_the_mean_size": 55.6, "mean_absolute_difference_in_changes_between_members_as_percent_of_their_mean_size": 7.8}}}]}